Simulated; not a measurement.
{"formula": "Rb2Co2NpS4", "space_group": "C2/m", "property": "orbital make-up of the electronic states", "method": {"name": "r²SCAN, with Löwdin's projections of the states", "program": "our DFT code", "known_error": "In our tests on 61 crystals, our DFT code and VASP agreed within 0.05 eV on a centre and 1 point on a share nine times in ten, but another choice of orbitals often changes a share by 10 to 60% of itself, and typically moves a centre by 0.1 eV, or by 0.3 for an early metal's d and 0.7 for a metal's p."}, "notes": ["Our DFT code projects the states on free atoms' orbitals, made orthogonal by Löwdin's method, and our own script averages over energy, so counts and shares are approximate.", "A shell's centre is the mean energy of the middle 80% of its filled states, over all its element's atoms, and its marks are the means around their 10% and 90% points. Its count includes its share of the bonds, so a formally empty shell has one too.", "Energies are from the Fermi level, and states are counted down to −12 eV, or −17 for Rb 4p, Np 6d and S 3p. A shell may have gaps between its marks, so its centre is a mean and needn't be a level. Weight in a distant band can pull a mark far out, and the centre too.", "In reality the 5f states of Np are much changed by spin–orbit coupling and by correlation, which are left out, so their figures are only a rough guide.", "Densities of states are of both spins, and are converged to about 5%, except beside narrow peaks and in dips. Those at the Fermi level are averaged over about 0.1 eV, so beside a steep edge they take in its tail.", "The empty d shell of Rb isn't projected on, though those of Ca, Sr and Ba are. So the other atoms' figures take in part of that weight, and can read up to about a fifth higher than they would beside one of those three.", "The rest of the states lies in shells that aren't named, such as most elements' outer s, or in no orbital, as between the atoms. Most metals' empty p shells aren't projected on, so their neighbours' counts and shares take in part of that weight.", "The d shell of Np is wide enough to take in part of the neighbours' states, so its weight in the filled states and at the Fermi level can be too high.", "These states are calculated without spin–orbit coupling, which would split Rb 4p.", "The remaining notes are on the crystal's structure and ground state.", "A partly filled 5f shell has several states in r²SCAN, and a calculation can end in one that is up to 0.1 eV per atom above the lowest, with another gap and another ranking of the magnetic orders. In our tests, r²SCAN's volumes for metals with moments on uranium, plutonium or americium ran from 6% too small to 15% too large.", "The ground state's moments on neptunium are the spins alone, without the orbital moments that spin–orbit coupling brings. The real moments on neptunium, and their order, may be quite different, and in many such metals they vanish.", "DFT can miss strong correlation in the 5f bands of neptunium, so the real states at the Fermi level may be quite different.", "r²SCAN can give a metal moments that are too large, or that the real one lacks, and can choose the wrong order.", "r²SCAN puts the magnetic metals Cr, Fe and Co too low in energy beside many of their compounds, so this crystal's energy above the hull may be too high."], "caution": "The crystal's structure or ground state is in some doubt; see the notes after the results.", "structure": {"cell": {"a": 14.636, "b": 3.962, "c": 7.845, "beta": 109.15}, "sites": [["Rb", "4i", 0.1317, 0, 0.5518], ["Co", "4i", 0.3144, 0, 0.0034], ["Np", "2a", 0, 0, 0], ["S", "4i", 0.2022, 0, 0.1617], ["S", "4i", 0.4715, 0, 0.2229]], "relaxed_in": "r²SCAN", "starting_structure": "a calculated one from the Alexandria database"}, "values": {"filled_shells": {"Rb 4p": {"electrons_per_atom": 6.0, "centre_eV": -12.14, "lower_mark_eV": -12.6, "upper_mark_eV": -12.0}, "Co 3d": {"electrons_per_atom": 7.6, "centre_eV": -2.47, "lower_mark_eV": -4.8, "upper_mark_eV": -0.7}, "Np 6d": {"electrons_per_atom": 2.2, "centre_eV": null, "lower_mark_eV": null, "upper_mark_eV": -1.4}, "Np 5f": {"electrons_per_atom": 4.1, "centre_eV": -0.74, "lower_mark_eV": -2.4, "upper_mark_eV": -0.4}, "S 3p": {"electrons_per_atom": 4.9, "centre_eV": -3.76, "lower_mark_eV": -5.5, "upper_mark_eV": -1.7}}, "states_at_the_fermi_level_per_eV_per_atom": 0.22, "mean_states_per_eV_per_atom_in_ranges_from_the_fermi_level": {"−1.5 to 0 eV": 0.78, "−0.3 to 0 eV": 0.25, "0 to 0.3 eV": 0.15, "0 to 1.5 eV": 0.4}, "shares_at_the_fermi_level_percent": {"Co 3d": 52, "Np 5f": 28, "S 3p": 11, "Np 6d": 5, "the rest": 4}, "states_at_the_fermi_level_per_eV_per_atom_of_its_element": {"Co 3d": 0.51, "Np 6d": 0.093, "Np 5f": 0.55, "S 3p": 0.057}}, "ground_state": {"method": "r²SCAN", "program": "our DFT code", "energy_above_hull_meV_per_atom": 30, "magnetic_order": "ferrimagnetic", "kind_of_order_is_decided_in_this_method": false}, "notes_on_the_results": {"notes": ["Part of Np 6d lies far down, among the s bands, which pull its lower mark down to −13.4 eV, and can pull its centre too, which comes out at −5.04 eV, so neither is given as a value.", "Within 1.5 eV of the Fermi level the density of states, per eV and atom and averaged over about 0.1 eV, is highest (1.14) at −0.85 eV. It stays above half of that from −2.03 to −0.33 eV, which reaches beyond those 1.5 eV. Within 1.5 eV of the Fermi level it is lowest (0.13) at +0.45 eV.", "The remaining notes are on the crystal's structure and ground state.", "The magnetic order is undecided, since the lowest states are too close to rank with confidence."]}, "run_times": {"this_property": ["Our DFT code, r²SCAN single point with density of states (9 atoms, 405 k-points, 2,601-point k-mesh for the density of states, spin-polarised): 6.5 min on 16 vCPUs (Intel Xeon)."]}}